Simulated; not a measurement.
{"formula": "SrRu2Ga2C", "space_group": "P4/mmm", "property": "Bader charges", "method": {"name": "r²SCAN, with Bader's analysis of the density", "program": "our DFT code", "known_error": "In our tests on over 100 crystals, our DFT code's and VASP's mean charges of an element differed by 0.01 e in the median, and by about 0.3 e at most, in perchlorates, where our DFT code's match a calculation with all the electrons."}, "notes": ["A Bader charge is not an oxidation state: in a salt it's usually smaller, and in an alloy it also counts how the atoms share the space.", "Our own script averages the atoms' charges, and gives any maximum of the density on a bond between two like atoms of a non-metal or metalloid to those atoms.", "Electrons between the atoms, as in an electride, count as an atom's unless the density has a maximum there."], "values": {"mean_charges_e": {"Sr": 1.34, "Ru": -0.13, "Ga": -0.06, "C": -0.96}, "mean_basin_volumes_Å3": {"Sr": 17.3, "Ru": 17.0, "Ga": 17.6, "C": 10.3}}, "structure": {"cell": {"a": 4.1, "c": 5.77}, "sites": [["Sr", "1a", 0, 0, 0], ["Ru", "2e", 0, 0.5, 0.5], ["Ga", "2h", 0.5, 0.5, 0.2282], ["C", "1b", 0, 0, 0.5]], "relaxed_in": "r²SCAN", "starting_structure": "a calculated one, made by putting other elements into a structure from the Materials Project or the Crystallography Open Database and relaxing it with the learned potential PET-OMat"}, "ground_state": {"method": "r²SCAN", "program": "our DFT code", "energy_above_hull_meV_per_atom": 0, "magnetic_order": "none"}, "run_times": {"this_property": ["Our DFT code, r²SCAN single point with Bader charges (6 atoms, 864 k-points): 14 s on 4 vCPUs (AMD EPYC)."]}}